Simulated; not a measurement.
{"material": "amorphous Ta₉₄Ga₆ oxide", "family": "optical oxide films and glasses", "design": {"base": "Ta", "second": "Ga", "second_percent": 6, "third": null, "third_percent": 0, "fourth": null, "fourth_percent": 0}, "nominal_atomic_percent": {"Ga": 1.74, "O": 70.93, "Ta": 27.33}, "method": "One cell of this glass, which learned potentials quenched from the melt and DFT then relaxed. One cell's values scatter about the glass's. Springs kept the hot anions from pairing. So fast a quench leaves more disorder than a real glass has, and the composition may really crystallise or unmix. VASP then calculated the cells in r²SCAN+rVV10 at one k-point, without spin. A cell counts as relaxed if no force is over 0.15 eV/Å. A learned potential proposes how the ions follow a strain or a field, and directions in which it slides are pinned. That can leave one cell's modulus a fifth too high. The moduli are Voigt's averages, an upper bound. Neighbours are counted within 1.32 times the cation's usual distance to its three nearest anions, and their means are over the cations. The mean bond length averages each kind of bond's median. The formation energy is from the elements' crystals and molecules, whose runs had their own cutoff and k-meshes, with no correction. The electrons' responses are plain r²SCAN's. The spectrum is of independent electrons on a finer mesh, with the empty bands raised by HSE06's shift. Tauc's line is fitted where α is 30,000 to 200,000 per cm, and no gap is given where it ends well below the cells' lowest transitions. The index is at 633 nm, from ε∞ in a finite field, with that spectrum's dispersion.", "check_against_measurements": {"summary": "Against measurements on dense films and bulk glasses of oxides and oxynitrides, this method's mean error, and its root-mean-square error in a change, were: density 1% low and 5% (45 cases); Young's modulus 18% low and 21% (29 cases); index 1% high and 3% (34 cases); dielectric constant κ 3% low and 37% (76 cases); Tauc gap 13% low and 23% (31 cases, and 1 with no value). Over amorphous materials of all sorts, they were 1% high and 2% for 50 bond lengths, and 1% high and 13% for 53 coordination numbers. No formation energy or thermal conductivity was compared.", "properties": {"density": {"bar": "met", "least_change_taken_as_resolved": "12%"}, "Young's modulus": {"bar": "missed, with an error in a change of 21% (23% among films), against a bar of 11% and 64% for predicting no change", "least_change_taken_as_resolved": "26%"}, "refractive index": {"bar": "missed, with an error in a change of 4.1% among films, against a bar of 3.5% and 19% for predicting no change", "least_change_taken_as_resolved": "7%"}, "dielectric constant κ": {"bar": "missed, with an error in a change of 37% (45% among films), against a bar of 15% and 90% for predicting no change", "least_change_taken_as_resolved": "57%"}, "Tauc gap": {"bar": "missed, with an error in a change of 23%, against a bar of 9% and 39% for predicting no change", "least_change_taken_as_resolved": "26%"}, "mean bond length": {"bar": "missed, with an error in a change of 2.7% among films, against a bar of 2% and 22% for predicting no change", "least_change_taken_as_resolved": "4%"}, "mean coordination number": {"bar": "missed, with an error in a change of 13% (15% among films), against a bar of 10% and 69% for predicting no change", "least_change_taken_as_resolved": "17%"}}}, "atoms_in_the_cell": {"Ga": 1, "O": 69, "Ta": 27}, "density_g_per_cm3": 7.417, "youngs_modulus_gpa": 109.087, "mean_coordination": 5.536, "mean_bond_length_angstrom": 1.947, "formation_energy_ev_per_atom": -3.022, "static_dielectric_constant": 20.929, "refractive_index": 2.103, "tauc_gap_ev": 4.554, "bulk_modulus_gpa": 78.078, "shear_modulus_gpa": 43.044, "electronic_dielectric_constant": 4.238, "hse06_gap_between_levels_at_gamma_ev": 4.468, "failures": [], "structure_from_the_learned_potential": {"cubic_cell_side_angstrom": 11.121, "positions_angstrom": {"Ga": [[4.215, 4.875, 6.864]], "O": [[8.639, 10.795, 5.266], [0.869, 3.251, 5.748], [8.809, 5.003, 5.985], [8.799, 3.984, 8.786], [8.79, 9.809, 8.242], [1.575, 10.031, 4.9], [8.161, 6.599, 1.521], [1.51, 7.098, 9.368], [0.484, 4.878, 3.696], [2.422, 1.143, 6.121], [8.853, 0.856, 1.987], [6.543, 3.214, 1.999], [5.645, 6.776, 2.455], [3.955, 8.184, 4.076], [10.062, 7.49, 3.945], [5.41, 9.402, 1.53], [2.262, 5.105, 0.389], [8.482, 3.092, 0.407], [2.859, 10.85, 2.436], [8.646, 8.16, 6.048], [0.084, 6.267, 1.616], [6.64, 5.165, 10.367], [4.295, 0.953, 8.189], [0.382, 11.06, 1.251], [4.684, 3.249, 0.412], [9.344, 7.679, 9.822], [2.552, 3.062, 2.263], [11.035, 8.611, 0.385], [5.764, 5.2, 7.829], [9.694, 5.416, 10.827], [10.533, 1.941, 9.514], [8.535, 1.145, 7.773], [7.648, 6.68, 8.142], [6.183, 2.309, 9.751], [0.497, 1.022, 3.881], [4.983, 10.49, 10.183], [0.282, 10.191, 9.383], [4.373, 1.741, 4.129], [4.374, 5.912, 5.398], [4.312, 3.116, 6.516], [0.058, 3.476, 0.871], [2.499, 6.041, 2.831], [7.15, 3.096, 6.639], [0.631, 4.443, 9.438], [2.664, 9.343, 0.275], [10.153, 9.931, 3.132], [2.733, 9.629, 8.877], [6.13, 0.703, 6.155], [1.287, 8.592, 2.734], [4.662, 4.392, 3.223], [3.268, 3.537, 9.266], [7.528, 1.941, 4.116], [2.841, 7.962, 7.017], [6.383, 7.712, 10.836], [0.078, 5.528, 6.307], [9.754, 2.355, 5.628], [8.558, 8.947, 1.052], [2.55, 5.384, 7.589], [3.18, 1.016, 10.9], [11.013, 0.374, 7.11], [4.128, 6.226, 9.696], [10.952, 7.924, 7.546], [9.401, 3.773, 3.391], [4.114, 10.248, 6.355], [5.412, 8.392, 8.337], [9.19, 11.089, 10.557], [7.397, 8.766, 3.413], [1.523, 7.307, 5.138], [5.037, 0.992, 1.642]], "Ta": [[4.317, 1.376, 6.01], [2.999, 8.963, 5.45], [10.198, 3.684, 10.215], [4.437, 2.678, 2.448], [7.689, 4.639, 7.449], [9.091, 8.054, 7.955], [9.943, 0.281, 8.754], [0.618, 1.395, 5.721], [7.901, 1.308, 6.0], [6.633, 3.517, 11.112], [1.091, 10.534, 2.957], [4.219, 2.054, 9.823], [4.41, 10.03, 8.456], [0.619, 7.007, 3.38], [1.316, 8.893, 10.193], [4.106, 10.61, 0.914], [1.248, 6.782, 7.006], [9.681, 10.517, 1.113], [8.273, 2.556, 2.57], [8.888, 9.093, 4.417], [10.367, 4.152, 5.132], [6.794, 8.026, 1.615], [2.404, 5.271, 9.653], [9.672, 7.092, 0.484], [1.273, 4.424, 1.878], [5.892, 6.777, 9.291], [4.224, 6.223, 3.584]]}}, "structure_relaxed_by_dft": {"cubic_cell_side_angstrom": 11.07, "positions_angstrom": {"Ga": [[4.189, 4.861, 6.812]], "O": [[8.635, 10.758, 5.24], [0.87, 3.237, 5.737], [8.756, 5.002, 5.954], [8.79, 3.945, 8.728], [8.696, 9.767, 8.209], [1.494, 10.031, 4.903], [8.142, 6.548, 1.556], [1.492, 7.042, 9.324], [0.489, 4.869, 3.692], [2.404, 1.152, 6.06], [8.817, 0.824, 1.983], [6.517, 3.209, 1.992], [5.622, 6.708, 2.414], [3.92, 8.17, 4.007], [10.014, 7.462, 3.908], [5.375, 9.341, 1.505], [2.269, 5.054, 0.397], [8.458, 3.06, 0.409], [2.871, 10.814, 2.467], [8.594, 8.118, 6.011], [0.109, 6.249, 1.595], [6.613, 5.118, 10.262], [4.213, 0.965, 8.118], [0.401, 11.051, 1.221], [4.658, 3.239, 0.412], [9.331, 7.639, 9.775], [2.56, 3.011, 2.281], [10.953, 8.626, 0.42], [5.729, 5.187, 7.778], [9.654, 5.385, 10.778], [10.525, 1.908, 9.494], [8.48, 1.17, 7.76], [7.621, 6.635, 8.104], [6.154, 2.234, 9.716], [0.464, 1.072, 3.822], [4.931, 10.547, 10.111], [0.263, 10.135, 9.35], [4.396, 1.669, 4.092], [4.395, 5.961, 5.393], [4.301, 3.118, 6.422], [0.067, 3.446, 0.878], [2.491, 5.997, 2.818], [7.085, 3.082, 6.581], [0.639, 4.409, 9.388], [2.655, 9.281, 0.29], [10.121, 9.877, 3.099], [2.711, 9.573, 8.853], [6.103, 0.652, 6.181], [1.302, 8.574, 2.733], [4.645, 4.351, 3.277], [3.287, 3.49, 9.208], [7.47, 1.921, 4.093], [2.846, 7.947, 6.979], [6.378, 7.66, 10.784], [0.074, 5.536, 6.299], [9.695, 2.353, 5.634], [8.49, 8.898, 1.031], [2.532, 5.35, 7.548], [3.088, 1.016, 10.911], [10.953, 0.349, 7.083], [4.102, 6.214, 9.646], [10.914, 7.955, 7.515], [9.387, 3.727, 3.392], [4.061, 10.206, 6.304], [5.419, 8.387, 8.292], [9.093, 11.045, 10.504], [7.333, 8.73, 3.409], [1.519, 7.297, 5.123], [5.076, 0.985, 1.599]], "Ta": [[4.298, 1.359, 5.983], [2.942, 8.931, 5.381], [10.156, 3.652, 10.18], [4.458, 2.659, 2.454], [7.647, 4.616, 7.418], [9.047, 8.022, 7.918], [9.875, 0.285, 8.718], [0.59, 1.371, 5.682], [7.852, 1.318, 5.972], [6.603, 3.479, 11.047], [1.073, 10.52, 2.935], [4.194, 1.979, 9.814], [4.379, 10.0, 8.383], [0.635, 6.977, 3.361], [1.314, 8.842, 10.145], [4.076, 10.576, 0.929], [1.253, 6.778, 7.015], [9.658, 10.447, 1.08], [8.252, 2.532, 2.548], [8.842, 9.054, 4.394], [10.33, 4.147, 5.126], [6.768, 7.989, 1.612], [2.418, 5.198, 9.606], [9.637, 7.059, 0.506], [1.297, 4.375, 1.893], [5.869, 6.752, 9.235], [4.219, 6.207, 3.57]]}}, "run_times": ["melt and quench on the learned potential PET-MAD-S 1.6 (with VASP's single points, to correct its pressure), 6 runs (97 to 103 atoms): 5,854 to 8,762 s each on 4 vCPUs (Intel Xeon).", "r²SCAN+rVV10 relaxation in VASP, 6 runs (97 to 103 atoms): 805 to 3,330 s each on 16 vCPUs (AMD EPYC, Intel Xeon).", "r²SCAN response to a field in VASP, 4 runs (97 to 103 atoms): 1,233 to 3,570 s each on 16 vCPUs (AMD EPYC, Intel Xeon).", "r²SCAN+rVV10 force constants in VASP, 4 runs (97 to 103 atoms): 964 to 1,588 s each on 16 vCPUs (AMD EPYC, Intel Xeon).", "r²SCAN+rVV10 elastic constants in VASP, 6 runs (97 to 103 atoms): 1,588 to 2,527 s each on 16 vCPUs (AMD EPYC, Intel Xeon).", "HSE06 levels in VASP, 4 runs (97 to 103 atoms): 245 to 421 s each on 16 vCPUs (AMD EPYC).", "r²SCAN optical spectrum in VASP, 4 runs (97 to 103 atoms): 574 to 1,198 s each on 16 vCPUs (AMD EPYC, Intel Xeon).", "r²SCAN response to a field in VASP (again, by damped steps, as the Born charges had missed their sum rule) (103 atoms): 4,244 s on 16 vCPUs (AMD EPYC)."]}